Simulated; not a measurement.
{"material": "Rh(001) on C(0001) (graphite structure)", "family": "metal films on covalent crystals", "design": {"metal": "Rh(001)", "substrate": "graphite(0001)"}, "interface": "Rh(001) on C(0001) (graphite structure)", "metal_structure": "fcc", "model": "A clean film on a clean face, at 0 K. It is strained to a common cell with at least six of its atoms to a layer, and never to a smaller one or a multiple of that, even where the two lattices match, so it usually meets the face at many different sites. The work of adhesion is the work to part them, or twice the metal's surface energy if that is less. The contact angle follows from it by the Young–Dupré equation.", "method": "r²SCAN+rVV10 with PAW at 450 eV, in the DFT code. The learned potential PET-MAD searched for the face's reconstruction and the film's placing, and DFT relaxed the lowest that it found, with the ceramic's lower half held and the film's outer layers rigid. There is no dipole correction. The ceramic's surface energy is for a slab 50 Å thick, with four times the layers of the one under the film and all its atoms free, by r²SCAN+rVV10, with its own PAW datasets and a smooth cutoff centred on 450 eV, with a dipole correction and 0.05 eV of smearing. A slab half as thick gives the same within 1%. Each material's crystal, the ceramic's surface energy, the metal's and an insulator's band edges were calculated once beforehand, and aren't among this design's timed runs. The crystals and edges are from the DFT code, and a surface energy whose method isn't given above is from the DFT code.", "check_against_measurements": {"summary": "This method failed its check. The work of adhesion was compared with published wetting, mostly read at second hand. Nearly all is of liquid drops, whose works were divided by 0.78, the median ratio of the liquids' measured tensions to the calculated surface energies. On 27 pairs, changes were 0.65 J/m² off, where 0.45 was allowed and predicting none gives 0.61, and the values were 0.7 J/m² too high on average, perhaps because the measured faces were oxidised. Changes of metal on one crystal were 0.44 off, against 0.70, and changes of crystal 0.92, against 0.36. The angle was not scored, and the height and the barrier are unchecked. Only six of the listed crystals were compared, and no film of Sb, Bi or a compound.", "properties": {}}, "known_limit": "The work to part is the strained film's, while the metal's surface energy is the unstrained one. The contact angle, the cap on the work of adhesion and any interface energy therefore mix the two, and may be biased where the strain changes the film's area by over 5%, as it does in this cell. The size of that bias wasn't calculated.", "caution": "Some of these results are doubtful; see the notes after them.", "work_of_adhesion_J_per_m2": 1.09, "work_to_part_J_per_m2": 1.09, "work_to_part_before_sides_relax_J_per_m2": 1.35, "work_to_part_by_PET_MAD_J_per_m2": 0.36, "given_back_as_sides_relax_J_per_m2": {"film": 0.11, "ceramic": 0.14}, "contact_angle_degrees": 130, "metal_surface_energy_J_per_m2": 3.08, "ceramic_surface_energy_mean_of_both_faces_J_per_m2": 0.22, "first_layer_above_highest_ceramic_atom_angstrom": 1.94, "first_layer_to_nearest_ceramic_atom": {"Rh–C": {"least_angstrom": 2.15, "mean_angstrom": 2.25, "film_atoms": 10, "film_atoms_near_the_least": 10, "near_means_within_angstrom": 0.35}}, "in_the_top_angstrom_of_a_cell_of_the_bare_face": "2 C", "area_angstrom2": 78.3, "film_principal_strains": [0.0649, 0.0247], "angle_as_laid_between_film_shortest_in_plane_bond_and_face_shortest_repeat_degrees": 4.3, "k_mesh": [3, 3, 1], "structure_relaxed_by_PET_MAD": {"cell_angstrom": [[-8.593, -2.126, 0.0], [2.455, -8.505, 0.0], [0.0, 0.0, 30.061]], "elements": ["C", "C", "C", "C", "C", "C", "C", "C", "C", "C", "C", "C", "C", "C", "C", "C", "C", "C", "C", "C", "C", "C", "C", "C", "C", "C", "C", "C", "C", "C", "C", "C", "C", "C", "C", "C", "C", "C", "C", "C", "C", "C", "C", "C", "C", "C", "C", "C", "C", "C", "C", "C", "C", "C", "C", "C", "C", "C", "C", "C", "C", "C", "C", "C", "C", "C", "C", "C", "C", "C", "C", "C", "C", "C", "C", "C", "C", "C", "C", "C", "C", "C", "C", "C", "C", "C", "C", "C", "C", "C", "C", "C", "C", "C", "C", "C", "C", "C", "C", "C", "C", "C", "C", "C", "C", "C", "C", "C", "C", "C", "C", "C", "C", "C", "C", "C", "C", "C", "C", "C", "Rh", "Rh", "Rh", "Rh", "Rh", "Rh", "Rh", "Rh", "Rh", "Rh", "Rh", "Rh", "Rh", "Rh", "Rh", "Rh", "Rh", "Rh", "Rh", "Rh", "Rh", "Rh", "Rh", "Rh", "Rh", "Rh", "Rh", "Rh", "Rh", "Rh", "Rh", "Rh", "Rh", "Rh", "Rh", "Rh", "Rh", "Rh", "Rh", "Rh"], "positions_angstrom": [[-4.947, -8.522, 5.5], [-6.174, -6.396, 5.5], [-7.402, -4.269, 5.5], [-2.492, -8.522, 5.5], [-3.719, -6.396, 5.5], [-4.947, -4.269, 5.5], [-6.174, -2.143, 5.5], [-0.037, -8.522, 5.5], [-1.264, -6.396, 5.5], [-2.492, -4.269, 5.5], [-3.719, -2.143, 5.5], [1.191, -6.396, 5.5], [-0.037, -4.269, 5.5], [-1.264, -2.143, 5.5], [-0.037, -0.017, 5.5], [-3.719, -7.813, 5.5], [-4.947, -5.687, 5.5], [-6.174, -3.561, 5.5], [-1.264, -7.813, 5.5], [-2.492, -5.687, 5.5], [-3.719, -3.561, 5.5], [-4.947, -1.434, 5.5], [1.191, -7.813, 5.5], [-0.037, -5.687, 5.5], [-1.264, -3.561, 5.5], [-2.492, -1.434, 5.5], [-6.174, -7.813, 5.5], [-7.402, -5.687, 5.5], [-0.037, -1.434, 5.5], [-4.947, -9.939, 5.5], [-4.91, -8.505, 9.065], [-6.138, -6.378, 9.065], [-7.365, -4.252, 9.065], [-2.455, -8.505, 9.065], [-3.683, -6.378, 9.065], [-4.91, -4.252, 9.065], [-6.138, -2.126, 9.065], [0.0, -8.505, 9.065], [-1.228, -6.378, 9.065], [-2.455, -4.252, 9.065], [-3.683, -2.126, 9.065], [1.228, -6.378, 9.065], [0.0, -4.252, 9.065], [-1.228, -2.126, 9.065], [0.0, 0.0, 9.065], [-4.91, -7.087, 9.065], [-6.138, -4.961, 9.065], [-7.365, -2.835, 9.065], [-2.455, -7.087, 9.065], [-3.683, -4.961, 9.065], [-4.91, -2.835, 9.065], [-3.683, -9.213, 9.065], [0.0, -7.087, 9.065], [-1.228, -4.961, 9.065], [-2.455, -2.835, 9.065], [-1.228, -9.213, 9.065], [1.228, -4.961, 9.065], [0.0, -2.835, 9.065], [-1.228, -0.709, 9.065], [-6.138, -9.213, 9.065], [-4.913, -8.551, 13.124], [-6.14, -6.425, 13.128], [-7.368, -4.299, 13.134], [-2.458, -8.551, 13.105], [-3.686, -6.425, 13.11], [-4.913, -4.299, 13.122], [-6.14, -2.172, 13.126], [-0.003, -8.551, 13.105], [-1.23, -6.425, 13.102], [-2.458, -4.298, 13.104], [-3.686, -2.172, 13.105], [1.225, -6.425, 13.118], [-0.003, -4.299, 13.118], [-1.23, -2.172, 13.114], [-0.003, -0.046, 13.126], [-3.686, -7.842, 13.113], [-4.913, -5.716, 13.122], [-6.141, -3.59, 13.132], [-1.23, -7.842, 13.1], [-2.458, -5.716, 13.102], [-3.686, -3.59, 13.108], [-4.913, -1.464, 13.111], [1.225, -7.842, 13.116], [-0.003, -5.716, 13.11], [-1.23, -3.59, 13.109], [-2.458, -1.464, 13.105], [-6.141, -7.842, 13.125], [-7.368, -5.716, 13.129], [-0.003, -1.464, 13.127], [-4.913, -9.969, 13.128], [-4.927, -8.742, 16.938], [-6.162, -6.626, 17.008], [-7.407, -4.495, 17.037], [-2.488, -8.752, 16.667], [-3.715, -6.625, 16.726], [-4.927, -4.492, 16.893], [-6.152, -2.357, 16.949], [-0.033, -8.743, 16.716], [-1.261, -6.617, 16.683], [-2.483, -4.494, 16.655], [-3.71, -2.372, 16.663], [1.178, -6.626, 16.794], [-0.048, -4.501, 16.826], [-1.268, -2.368, 16.783], [-8.645, -2.369, 16.895], [-4.924, -7.327, 16.858], [-6.158, -5.205, 17.023], [-7.404, -3.072, 17.027], [-2.489, -7.335, 16.702], [-3.709, -5.206, 16.768], [-4.929, -3.071, 16.833], [-3.7, -9.449, 16.799], [-0.033, -7.324, 16.67], [-1.266, -5.199, 16.657], [-2.493, -3.077, 16.655], [-1.261, -9.46, 16.685], [1.176, -5.215, 16.939], [-0.05, -3.082, 16.907], [-1.263, -0.948, 16.756], [-6.187, -9.457, 16.945], [-12.228, -6.755, 19.035], [-9.856, -5.112, 19.043], [-7.528, -3.703, 19.142], [-13.859, -4.392, 19.076], [-10.599, -9.042, 19.031], [-8.229, -7.487, 19.077], [-5.979, -6.047, 19.131], [-11.497, -2.813, 19.031], [-6.636, -9.861, 19.097], [-13.0, -10.524, 19.099], [-14.136, -6.272, 20.908], [-11.836, -4.773, 20.828], [-9.551, -3.252, 20.889], [-7.165, -1.787, 20.91], [-12.558, -8.616, 20.884], [-10.27, -7.095, 20.828], [-7.964, -5.605, 20.908], [-10.978, -10.944, 20.85], [-8.669, -9.428, 20.855], [-6.339, -7.96, 20.906], [-12.216, -6.681, 22.667], [-9.884, -5.193, 22.667], [-7.551, -3.704, 22.667], [-13.812, -4.342, 22.667], [-10.62, -9.02, 22.667], [-8.288, -7.532, 22.667], [-5.955, -6.043, 22.667], [-11.479, -2.854, 22.667], [-6.692, -9.87, 22.667], [-12.952, -10.508, 22.667], [-14.18, -6.256, 24.561], [-11.848, -4.768, 24.561], [-9.515, -3.279, 24.561], [-7.183, -1.791, 24.561], [-12.584, -8.595, 24.561], [-10.252, -7.106, 24.561], [-7.92, -5.618, 24.561], [-10.988, -10.933, 24.561], [-8.656, -9.445, 24.561], [-6.324, -7.957, 24.561]]}, "structure_relaxed_by_DFT": {"cell_angstrom": [[-8.593, -2.126, 0.0], [2.455, -8.505, 0.0], [0.0, 0.0, 30.061]], "elements": ["C", "C", "C", "C", "C", "C", "C", "C", "C", "C", "C", "C", "C", "C", "C", "C", "C", "C", "C", "C", "C", "C", "C", "C", "C", "C", "C", "C", "C", "C", "C", "C", "C", "C", "C", "C", "C", "C", "C", "C", "C", "C", "C", "C", "C", "C", "C", "C", "C", "C", "C", "C", "C", "C", "C", "C", "C", "C", "C", "C", "C", "C", "C", "C", "C", "C", "C", "C", "C", "C", "C", "C", "C", "C", "C", "C", "C", "C", "C", "C", "C", "C", "C", "C", "C", "C", "C", "C", "C", "C", "C", "C", "C", "C", "C", "C", "C", "C", "C", "C", "C", "C", "C", "C", "C", "C", "C", "C", "C", "C", "C", "C", "C", "C", "C", "C", "C", "C", "C", "C", "Rh", "Rh", "Rh", "Rh", "Rh", "Rh", "Rh", "Rh", "Rh", "Rh", "Rh", "Rh", "Rh", "Rh", "Rh", "Rh", "Rh", "Rh", "Rh", "Rh", "Rh", "Rh", "Rh", "Rh", "Rh", "Rh", "Rh", "Rh", "Rh", "Rh", "Rh", "Rh", "Rh", "Rh", "Rh", "Rh", "Rh", "Rh", "Rh", "Rh"], "positions_angstrom": [[-4.947, -8.522, 5.5], [-6.174, -6.396, 5.5], [-7.402, -4.269, 5.5], [-2.492, -8.522, 5.5], [-3.719, -6.396, 5.5], [-4.947, -4.269, 5.5], [-6.174, -2.143, 5.5], [-0.037, -8.522, 5.5], [-1.264, -6.396, 5.5], [-2.492, -4.269, 5.5], [-3.719, -2.143, 5.5], [1.191, -6.396, 5.5], [-0.037, -4.269, 5.5], [-1.264, -2.143, 5.5], [-0.037, -0.017, 5.5], [-3.719, -7.813, 5.5], [-4.947, -5.687, 5.5], [-6.174, -3.561, 5.5], [-1.264, -7.813, 5.5], [-2.492, -5.687, 5.5], [-3.719, -3.561, 5.5], [-4.947, -1.434, 5.5], [1.191, -7.813, 5.5], [-0.037, -5.687, 5.5], [-1.264, -3.561, 5.5], [-2.492, -1.434, 5.5], [-6.174, -7.813, 5.5], [-7.402, -5.687, 5.5], [-0.037, -1.434, 5.5], [-4.947, -9.939, 5.5], [-4.91, -8.505, 9.065], [-6.138, -6.378, 9.065], [-7.365, -4.252, 9.065], [-2.455, -8.505, 9.065], [-3.683, -6.378, 9.065], [-4.91, -4.252, 9.065], [-6.138, -2.126, 9.065], [0.0, -8.505, 9.065], [-1.228, -6.378, 9.065], [-2.455, -4.252, 9.065], [-3.683, -2.126, 9.065], [1.228, -6.378, 9.065], [0.0, -4.252, 9.065], [-1.228, -2.126, 9.065], [0.0, 0.0, 9.065], [-4.91, -7.087, 9.065], [-6.138, -4.961, 9.065], [-7.365, -2.835, 9.065], [-2.455, -7.087, 9.065], [-3.683, -4.961, 9.065], [-4.91, -2.835, 9.065], [-3.683, -9.213, 9.065], [0.0, -7.087, 9.065], [-1.228, -4.961, 9.065], [-2.455, -2.835, 9.065], [-1.228, -9.213, 9.065], [1.228, -4.961, 9.065], [0.0, -2.835, 9.065], [-1.228, -0.709, 9.065], [-6.138, -9.213, 9.065], [-4.997, -8.779, 12.489], [-6.225, -6.653, 12.502], [-7.453, -4.527, 12.506], [-2.542, -8.78, 12.451], [-3.77, -6.653, 12.47], [-4.997, -4.527, 12.495], [-6.225, -2.401, 12.494], [-0.088, -8.78, 12.439], [-1.315, -6.653, 12.438], [-2.543, -4.527, 12.453], [-3.77, -2.401, 12.455], [1.14, -6.654, 12.468], [-0.088, -4.527, 12.472], [-1.316, -2.401, 12.462], [-0.088, -0.275, 12.482], [-3.77, -8.071, 12.47], [-4.997, -5.945, 12.496], [-6.225, -3.818, 12.508], [-1.315, -8.07, 12.434], [-2.542, -5.944, 12.449], [-3.77, -3.818, 12.467], [-4.997, -1.692, 12.466], [1.14, -8.071, 12.458], [-0.088, -5.944, 12.454], [-1.315, -3.818, 12.458], [-2.542, -1.692, 12.445], [-6.225, -8.071, 12.491], [-7.453, -5.945, 12.5], [-0.088, -1.692, 12.485], [-4.998, -10.197, 12.494], [-4.877, -8.698, 16.018], [-6.113, -6.578, 16.106], [-7.358, -4.446, 16.137], [-2.433, -8.702, 15.684], [-3.657, -6.579, 15.812], [-4.865, -4.443, 16.041], [-6.1, -2.311, 16.027], [0.02, -8.695, 15.692], [-1.207, -6.573, 15.683], [-2.43, -4.448, 15.713], [-3.657, -2.318, 15.699], [1.227, -6.585, 15.892], [-0.004, -4.46, 15.948], [-1.219, -2.315, 15.826], [-8.592, -2.325, 15.939], [-4.874, -7.281, 15.98], [-6.111, -5.156, 16.145], [-7.355, -3.026, 16.084], [-2.436, -7.288, 15.718], [-3.652, -5.16, 15.852], [-4.87, -3.017, 15.944], [-3.645, -9.4, 15.889], [0.016, -7.283, 15.675], [-1.217, -5.16, 15.701], [-2.442, -3.03, 15.713], [-1.21, -9.41, 15.677], [1.226, -5.168, 16.038], [-0.009, -3.033, 16.031], [-1.212, -0.899, 15.761], [-6.134, -9.413, 16.008], [-12.263, -6.674, 18.032], [-9.855, -5.011, 18.012], [-7.561, -3.576, 18.153], [-13.875, -4.273, 18.089], [-10.61, -8.997, 18.046], [-8.225, -7.427, 18.082], [-5.954, -5.987, 18.167], [-11.499, -2.722, 18.057], [-6.665, -9.75, 18.126], [-12.983, -10.455, 18.127], [-14.154, -6.153, 19.939], [-11.826, -4.689, 19.881], [-9.538, -3.187, 19.929], [-7.18, -1.697, 19.966], [-12.565, -8.51, 19.932], [-10.272, -7.015, 19.88], [-7.958, -5.54, 19.934], [-10.979, -10.863, 19.909], [-8.679, -9.34, 19.904], [-6.336, -7.876, 19.966], [-12.22, -6.593, 21.706], [-9.888, -5.105, 21.706], [-7.555, -3.616, 21.706], [-13.816, -4.254, 21.706], [-10.624, -8.932, 21.706], [-8.292, -7.443, 21.706], [-5.96, -5.955, 21.706], [-11.484, -2.766, 21.706], [-6.696, -9.782, 21.706], [-12.957, -10.42, 21.706], [-14.184, -6.168, 23.601], [-11.852, -4.679, 23.601], [-9.52, -3.191, 23.601], [-7.187, -1.703, 23.601], [-12.588, -8.506, 23.601], [-10.256, -7.018, 23.601], [-7.924, -5.53, 23.601], [-10.992, -10.845, 23.601], [-8.66, -9.357, 23.601], [-6.328, -7.869, 23.601]]}, "notes_on_the_results": {"warnings": ["The ceramic's top, from which the height is taken, is at its highest C, and 0.35 Å above the bare face's. Of the atoms in its outer 1 Å, 14 of 30 C have risen by 0.14 to 0.35 Å and 5 of 30 C have sunk by 0.10 to 0.12 Å. The rest have kept their heights within 0.1 Å.", "The ceramic itself would cleave for less than the work of adhesion, at 0.43 J/m².", "The film lies on a thinner slab than the surface energy is for, and wasn't tried on a thicker one.", "PET-MAD has no long-range dispersion, and widens the gaps between this crystal's layers. The lowest is held 6% too wide. DFT may have stopped before the upper ones closed, so a rise of the whole top layer isn't the film's doing, and the work to part may be a little low."]}, "run_times": ["search of a film's placings with PET-MAD (160 atoms): 163 s on 16 vCPUs (AMD EPYC).", "r²SCAN+rVV10 relaxation of a slab, 5 runs (40 to 160 atoms): 45 to 808 s each on 16 vCPUs (AMD EPYC, Intel Xeon)."]}